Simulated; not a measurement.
{"material": "amorphous SiO₂/largely crystalline HfO₂ with an oxide layer of 75% Nb and 25% Ga", "family": "dipole layers between amorphous silica and largely crystalline hafnia", "design": {"dopant": "Ga", "codopant": "Nb", "share": 75}, "added_cations_1e14_per_cm2": {"Ga": 1.81, "Nb": 5.44}, "method": "Learned potentials made this structure. NEP89 quenched the two films, and PET-MAD relaxed them, and then, with every mass set to 25 u, melted the middle of the stack at 5000 K, held it at 3200 K for 4.5 ps, cooled it to 1400 K in 9 ps and then to 100 K, and relaxed it. r²SCAN at 500 eV (PAW, Γ point, dipole correction) then relaxed it for up to 12 steps, towards 0.12 eV/Å. Atoms tagged 0 stayed where the potentials put them, and those tagged 2 moved as one body. The undoped stacks' and crystalline oxides' values were calculated beforehand in the DFT code, with the same PAW files. A threshold shift is the vacuum step of a blank, which is the same stack with a layer of HfO₂, less this stack's.", "check_against_measurements": "This method missed its check: for six elements, differences between mean shifts were 0.32 V off, where 0.25 was allowed and predicting no change gives 0.44. That supports a large change's direction, and not its size. The other quantities are unchecked. No measured shift was compared for Ga. No measured shift was compared for Nb.", "limits": "There is no silicon channel, gate metal or fixed charge, and the layer was put at the interface by hand. The potentials have no explicit long-range electrostatics. PET-MAD's energies favour large dipoles more than r²SCAN's do, so it probably exaggerates differences between layers. The slab's free faces can set its gap. The melt's height is fixed by an assumed volume for each oxide, which the added thickness mostly repeats.", "note": "This is one small glass. Its step scatters from glass to glass by 0.6 to 1.2 V, depending on the layer, so only the mean of many is a prediction. A state's shares are as the DFT code divides it among the atoms, and another division would give other shares.", "zero_of_the_shifts": "The blank only adds HfO₂ to HfO₂, which should shift nothing, yet its vacuum step lies 0.26 ± 0.05 V from that of the stack with no layer, for an unknown cause. So the zero of these shifts is unsure by about that much, and those from the blank were mostly more negative than the measured ones. This layer's mean shift is negative from the blank and positive from the stack with no layer, so the calculation doesn't show which way it moves a threshold.", "threshold_shift_of_all_cells_V": {"mean": -0.053, "standard_error": 0.064, "cells": 125, "mean_from_the_stack_with_no_layer": 0.201}, "r2SCAN": {"vacuum_step_hafnia_less_silica_eV": -1.62, "slab_gap_eV": 3.072, "highest_filled_state_shares": {"O": 0.95, "Si": 0.03, "Hf": 0.0, "Nb": 0.0, "Ga": 0.01}, "lowest_empty_state_shares": {"O": 0.3, "Si": 0.0, "Hf": 0.02, "Nb": 0.67, "Ga": 0.0}, "threshold_shift_V": 0.001, "largest_force_left_eV_per_angstrom": 0.117, "dopants": {"Ga": {"effective_coordination_number": 3.81, "oxygen_bond_angstrom": 1.832, "share_of_its_oxygens_on_Si": 1.0, "share_of_its_oxygens_on_Hf": 0.0}, "Nb": {"effective_coordination_number": 4.72, "oxygen_bond_angstrom": 1.939, "share_of_its_oxygens_on_Si": 0.19, "share_of_its_oxygens_on_Hf": 0.58}}, "Si_O_Si_bridges": 41, "oxygens_on_one_Si": 13, "O_O_bonds": 0}, "structure_from_the_learned_potentials": {"cell_angstrom": [10.5, 10.5, 30.0], "elements": "O O O O O O Si Si O Si Si O Si Si O O O Si O O O O O Si O Si O O O O O O Si O O Si Si Si O Si O O O O Si O O O Si O O Si Si Si O Si O O O Si O Si O O O Si O O O Si O O O Hf O Hf O O Hf O O O O O Hf Hf O O O O O O Hf O Hf O O O O Hf O O O O O O Hf Hf Hf Hf O O Hf O O O Hf Hf O O O Hf O O O Hf Hf Hf O Hf O O O Hf Hf O O Hf O O O O O Hf O O O O O O O O Nb O O O O Nb O O O O Nb Nb O Ga Ga O Nb Nb", "tags": "01001011010111000000111110000110010111011001010100001110001000111111111121122112221212221211211211112221111212112222212221212222212112111211211111111111111111111111111111", "positions_angstrom": [[6.141, 8.973, 7.599], [1.998, 3.102, 10.684], [9.391, 1.949, 9.359], [10.166, 5.298, 6.553], [0.668, 7.782, 10.235], [6.963, 2.756, 8.712], [8.368, 3.185, 9.444], [6.891, 1.746, 14.324], [1.742, 6.793, 5.781], [2.744, 5.454, 12.094], [8.683, 5.002, 7.159], [8.736, 0.15, 11.446], [8.07, 5.055, 11.606], [5.035, 8.943, 10.614], [5.403, 3.307, 6.754], [3.148, 7.397, 7.958], [1.824, 9.548, 8.282], [3.17, 6.574, 6.553], [3.683, 3.306, 8.732], [4.172, 9.455, 9.348], [5.928, 10.134, 11.158], [7.173, 1.347, 17.477], [4.165, 0.527, 13.253], [3.542, 3.292, 10.313], [1.417, 5.674, 11.227], [0.199, 6.823, 6.304], [8.494, 9.266, 6.875], [4.538, 7.1, 5.825], [6.724, 8.22, 5.304], [2.765, 4.045, 12.878], [2.163, 0.548, 15.053], [7.877, 6.436, 6.938], [0.592, 8.653, 8.869], [0.235, 3.752, 12.693], [10.077, 9.801, 9.353], [9.018, 0.382, 9.874], [0.136, 6.672, 11.298], [3.325, 8.229, 13.176], [7.638, 0.006, 9.113], [2.602, 0.393, 13.519], [0.821, 7.889, 15.11], [3.407, 5.007, 6.805], [8.854, 4.558, 8.733], [7.202, 3.918, 17.441], [5.357, 8.448, 6.242], [9.168, 6.071, 10.938], [4.016, 9.436, 6.584], [4.153, 8.378, 11.833], [8.147, 7.855, 6.093], [7.968, 3.675, 6.474], [6.979, 1.038, 6.766], [7.304, 10.127, 7.587], [9.988, 7.905, 14.141], [5.395, 5.915, 10.161], [5.603, 7.496, 10.077], [4.506, 4.257, 7.72], [0.11, 7.644, 7.705], [5.345, 5.358, 8.634], [8.229, 4.814, 13.178], [3.329, 9.028, 8.033], [9.567, 7.525, 5.325], [6.842, 2.643, 7.102], [8.282, 3.542, 11.002], [6.538, 2.302, 12.87], [10.469, 7.112, 12.834], [8.849, 0.176, 13.085], [4.626, 2.399, 10.953], [8.802, 7.281, 15.083], [6.565, 5.413, 11.119], [1.58, 3.023, 12.294], [9.604, 9.367, 13.626], [9.651, 1.506, 13.392], [10.356, 3.641, 24.694], [3.338, 9.335, 19.377], [10.449, 5.381, 21.005], [10.354, 10.331, 23.169], [5.105, 9.213, 22.882], [4.138, 8.328, 14.598], [5.12, 6.792, 20.506], [5.104, 6.491, 22.682], [5.105, 3.961, 22.872], [6.853, 3.642, 24.692], [1.656, 0.195, 19.096], [8.604, 9.216, 22.876], [5.172, 1.572, 20.587], [6.855, 5.08, 23.162], [10.357, 6.447, 24.634], [10.352, 1.198, 24.646], [5.064, 2.903, 18.897], [1.604, 9.211, 22.877], [4.992, 8.17, 18.799], [3.327, 5.352, 21.0], [1.604, 7.739, 24.266], [3.381, 0.122, 21.019], [1.71, 0.706, 16.895], [8.606, 3.966, 22.88], [8.618, 10.267, 19.348], [1.7, 2.821, 18.96], [9.303, 2.206, 18.796], [6.756, 9.441, 19.231], [5.112, 1.24, 22.685], [8.605, 6.494, 22.68], [3.352, 8.887, 24.696], [6.787, 0.168, 21.004], [1.635, 8.099, 19.06], [6.921, 7.932, 20.543], [3.337, 4.065, 19.391], [1.605, 2.492, 24.271], [8.514, 6.403, 20.532], [5.104, 7.74, 24.269], [2.997, 6.892, 16.756], [5.005, 5.379, 19.023], [10.357, 5.078, 23.163], [3.355, 6.445, 24.638], [1.609, 6.488, 22.68], [10.353, 8.889, 24.693], [3.355, 10.326, 23.168], [10.434, 9.434, 19.315], [6.854, 6.448, 24.637], [6.855, 8.89, 24.695], [8.606, 1.246, 22.685], [1.642, 1.552, 20.63], [1.607, 3.959, 22.876], [8.564, 4.497, 19.765], [3.356, 3.639, 24.693], [3.356, 5.077, 23.163], [8.604, 7.744, 24.264], [5.106, 2.494, 24.267], [3.357, 1.197, 24.637], [8.67, 1.451, 20.565], [1.601, 1.239, 22.688], [6.672, 5.416, 21.041], [5.395, 9.824, 16.608], [6.855, 10.332, 23.17], [10.474, 3.979, 19.264], [5.083, 0.203, 19.064], [2.922, 9.317, 17.217], [8.605, 2.493, 24.271], [10.426, 2.642, 20.911], [9.829, 4.135, 17.274], [6.859, 1.199, 24.645], [6.957, 2.65, 20.447], [3.408, 2.68, 20.864], [1.571, 6.666, 20.549], [5.606, 1.823, 15.315], [3.496, 1.607, 17.238], [10.038, 7.779, 20.371], [2.162, 9.344, 13.127], [1.783, 1.481, 12.657], [10.476, 0.093, 21.028], [7.819, 8.798, 17.519], [8.067, 2.682, 15.054], [6.684, 4.237, 19.101], [2.944, 6.647, 13.128], [6.109, 7.077, 16.347], [7.637, 6.327, 18.559], [3.95, 5.152, 10.841], [1.238, 7.825, 16.928], [10.139, 7.029, 17.438], [3.375, 7.871, 20.802], [7.46, 0.238, 13.993], [1.661, 5.324, 19.044], [8.902, 2.569, 16.917], [4.476, 8.08, 16.409], [10.424, 1.622, 16.462], [9.128, 3.226, 13.355], [5.364, 1.145, 12.027], [0.36, 9.561, 17.26], [5.335, 1.142, 17.033], [8.001, 7.151, 16.868]]}, "structure_after_r2SCAN": {"cell_angstrom": [10.5, 10.5, 30.0], "elements": "O O O O O O Si Si O Si Si O Si Si O O O Si O O O O O Si O Si O O O O O O Si O O Si Si Si O Si O O O O Si O O O Si O O Si Si Si O Si O O O Si O Si O O O Si O O O Si O O O Hf O Hf O O Hf O O O O O Hf Hf O O O O O O Hf O Hf O O O O Hf O O O O O O Hf Hf Hf Hf O O Hf O O O Hf Hf O O O Hf O O O Hf Hf Hf O Hf O O O Hf Hf O O Hf O O O O O Hf O O O O O O O O Nb O O O O Nb O O O O Nb Nb O Ga Ga O Nb Nb", "tags": "01001011010111000000111110000110010111011001010100001110001000111111111121122112221212221211211211112221111212112222212221212222212112111211211111111111111111111111111111", "positions_angstrom": [[6.141, 8.973, 7.599], [2.08, 3.194, 10.766], [9.391, 1.949, 9.359], [10.166, 5.298, 6.553], [0.735, 7.8, 10.243], [6.963, 2.756, 8.712], [8.371, 3.186, 9.446], [7.029, 1.816, 14.332], [1.742, 6.793, 5.781], [2.923, 5.503, 12.185], [8.683, 5.002, 7.159], [8.762, 0.154, 11.451], [8.176, 5.076, 11.598], [5.076, 8.97, 10.6], [5.403, 3.307, 6.754], [3.148, 7.397, 7.958], [1.824, 9.548, 8.282], [3.17, 6.574, 6.553], [3.683, 3.306, 8.732], [4.172, 9.455, 9.348], [5.966, 10.176, 11.12], [7.294, 1.593, 17.55], [4.291, 0.569, 13.285], [3.613, 3.339, 10.326], [1.587, 5.778, 11.353], [0.199, 6.823, 6.304], [8.494, 9.266, 6.875], [4.538, 7.1, 5.825], [6.724, 8.22, 5.304], [2.95, 4.08, 12.947], [2.286, 0.623, 15.079], [7.877, 6.436, 6.938], [0.592, 8.653, 8.869], [0.423, 3.844, 12.876], [10.077, 9.801, 9.353], [9.022, 0.384, 9.871], [0.264, 6.721, 11.361], [3.496, 8.274, 13.25], [7.638, 0.006, 9.113], [2.728, 0.431, 13.547], [0.968, 8.035, 15.186], [3.407, 5.007, 6.805], [8.854, 4.558, 8.733], [7.335, 4.141, 17.502], [5.357, 8.448, 6.242], [9.336, 6.05, 10.979], [4.016, 9.436, 6.584], [4.274, 8.396, 11.874], [8.147, 7.855, 6.093], [7.968, 3.675, 6.474], [6.979, 1.038, 6.766], [7.304, 10.127, 7.587], [10.144, 8.029, 14.197], [5.48, 5.941, 10.147], [5.637, 7.525, 10.044], [4.506, 4.257, 7.72], [0.11, 7.644, 7.705], [5.345, 5.358, 8.634], [8.32, 4.857, 13.174], [3.329, 9.028, 8.033], [9.567, 7.525, 5.325], [6.842, 2.643, 7.102], [8.336, 3.559, 11.002], [6.628, 2.333, 12.879], [10.571, 7.198, 12.892], [8.955, 0.244, 13.078], [4.695, 2.424, 10.941], [8.957, 7.436, 15.163], [6.697, 5.491, 11.073], [1.729, 3.089, 12.388], [9.765, 9.48, 13.652], [9.742, 1.594, 13.309], [10.488, 3.959, 24.766], [3.466, 9.598, 19.439], [10.578, 5.669, 21.077], [10.487, 10.65, 23.24], [5.237, 9.531, 22.953], [4.302, 8.448, 14.675], [5.254, 7.066, 20.573], [5.236, 6.809, 22.754], [5.238, 4.28, 22.944], [6.985, 3.96, 24.763], [1.786, 0.464, 19.136], [8.737, 9.535, 22.948], [5.296, 1.844, 20.648], [6.987, 5.398, 23.234], [10.489, 6.766, 24.706], [10.485, 1.516, 24.717], [5.178, 3.156, 18.96], [1.736, 9.53, 22.949], [5.121, 8.417, 18.872], [3.467, 5.647, 21.072], [1.736, 8.057, 24.338], [3.508, 0.411, 21.076], [1.862, 0.876, 16.912], [8.738, 4.285, 22.952], [8.741, 10.528, 19.435], [1.843, 3.098, 19.044], [9.455, 2.436, 18.853], [6.892, 9.705, 19.276], [5.244, 1.559, 22.756], [8.737, 6.812, 22.751], [3.484, 9.206, 24.768], [6.901, 0.446, 21.068], [1.761, 8.369, 19.148], [7.07, 8.206, 20.583], [3.473, 4.336, 19.472], [1.737, 2.811, 24.342], [8.655, 6.668, 20.604], [5.236, 8.059, 24.34], [3.155, 7.114, 16.891], [5.148, 5.64, 19.105], [10.489, 5.396, 23.234], [3.487, 6.763, 24.71], [1.741, 6.807, 22.752], [10.485, 9.207, 24.765], [3.487, 10.644, 23.24], [10.56, 9.704, 19.369], [6.986, 6.766, 24.709], [6.987, 9.208, 24.766], [8.738, 1.564, 22.757], [1.771, 1.826, 20.684], [1.739, 4.278, 22.948], [8.709, 4.756, 19.831], [3.488, 3.957, 24.765], [3.488, 5.396, 23.235], [8.736, 8.062, 24.336], [5.238, 2.812, 24.339], [3.489, 1.515, 24.709], [8.807, 1.726, 20.627], [1.733, 1.558, 22.759], [6.81, 5.697, 21.11], [5.56, 10.004, 16.741], [6.987, 10.65, 23.241], [10.605, 4.243, 19.301], [5.201, 0.462, 19.13], [3.06, 9.532, 17.286], [8.737, 2.812, 24.343], [10.554, 2.927, 20.966], [9.951, 4.34, 17.304], [6.991, 1.517, 24.717], [7.092, 2.921, 20.489], [3.542, 2.97, 20.948], [1.703, 6.939, 20.619], [5.762, 1.888, 15.345], [3.626, 1.828, 17.249], [10.157, 8.057, 20.425], [2.31, 9.372, 13.182], [1.912, 1.529, 12.691], [10.62, 0.375, 21.085], [8.012, 9.002, 17.606], [8.202, 2.767, 15.075], [6.822, 4.499, 19.154], [3.168, 6.673, 13.243], [6.263, 7.281, 16.44], [7.741, 6.544, 18.635], [4.068, 5.177, 10.879], [1.369, 8.01, 17.014], [10.294, 7.2, 17.548], [3.515, 8.161, 20.875], [7.603, 0.303, 14.038], [1.794, 5.599, 19.123], [9.04, 2.756, 16.97], [4.636, 8.276, 16.505], [10.57, 1.823, 16.523], [9.275, 3.32, 13.417], [5.454, 1.184, 12.025], [0.494, 9.754, 17.317], [5.462, 1.35, 17.102], [8.153, 7.353, 16.947]]}, "run_times": ["melt and quench of 2 cells with the learned potential PET-MAD, 64 runs (170 atoms): 2,083 to 6,668 s each on 4 vCPUs (AMD EPYC, Intel Xeon).", "r²SCAN relaxation, 128 runs (170 atoms): 102 to 1,479 s each on 16 vCPUs (AMD EPYC, Intel Xeon).", "HSE06 single point, 4 runs (170 atoms): 487 to 857 s each on 16 vCPUs (AMD EPYC, Intel Xeon)."]}